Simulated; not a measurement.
{"formula": "Y3Np2O10", "space_group": "C2/m", "property": "magnetic ground state among collinear orders", "method": {"name": "r²SCAN", "program": "dft", "known_error": "On compounds of Ce, Yb and the actinides in our tests, it told rightly whether a magnet has a net moment or is an antiferromagnet in 29 of 41, and gave moments to 30 of 43 that have no magnetic order."}, "notes": ["The moments are spins alone, and a site's is that within a sphere whose radius is about 0.4 of its atom's shortest bond.", "A label such as O2 counts that element's sites, in the structure's order.", "The values with spin–orbit coupling rest on a further run, with no atom moved and the spins started along c. All the others leave it out. A small change in an actinide's spin doesn't show that the coupling matters little.", "The polarisation is averaged over about 0.1 eV.", "A partly filled 5f shell has several states in r²SCAN, and a calculation can end in one that is up to 0.1 eV per atom above the lowest, with another gap and another ranking of the magnetic orders.", "The moments on neptunium are the spins alone, without the orbital moment, which opposes the spin and is usually as large or larger. The real moments on neptunium, and their order, may be quite different, or they may vanish.", "r²SCAN can give a metal moments that are too large, or that the real one lacks, and can choose the wrong order."], "caution": "Some of these results are doubtful; see the notes after them.", "structure": {"cell": {"a": 11.57, "b": 5.315, "c": 8.255, "beta": 132.06}, "sites": [["Y", "2a", 0, 0, 0], ["Y", "4i", 0.3994, 0, 0.5956], ["Np", "4i", 0.1967, 0, 0.7945], ["O", "4h", 0, 0.2327, 0.5], ["O", "8j", 0.1041, 0.2478, 0.8902], ["O", "8j", 0.2041, 0.2568, 0.2893]], "relaxed_in": "r²SCAN", "starting_structure": "a guess, made by putting other elements into another crystal's structure, and relaxing or resizing it with learned potentials"}, "values": {"magnetic_order": "ferromagnetic", "kind_of_order_is_decided_in_this_method": false, "net_moment_μB_per_formula_unit": 3.0, "magnetisation_T": 0.19, "site_moments_μB": {"Np": 1.49, "O2": -0.06, "O3": -0.06}, "spin_polarisation_at_fermi_level_percent": 100, "whole_band_gap_of_the_insulating_spin_eV": 2.49, "with_spin_orbit": {"sizes_of_spin_moments_μB": {"Np": 1.36}, "net_spin_moment_μB_per_formula_unit": 2.79}, "without_it_on_the_same_k_points": {"sizes_of_spin_moments_μB": {"Np": 1.49}, "net_spin_moment_μB_per_formula_unit": 3.0}, "list_of_orders": [{"order": "parallel spins", "energy_meV_per_magnetic_atom": 0}, {"order": "spins opposed in none of the Np–Np pairs at 3.81 Å, none at 3.83 Å and all at 5.37 Å", "energy_meV_per_magnetic_atom": 0.9}, {"order": "spins opposed in none of the Np–Np pairs at 3.81 Å, half at 3.83 Å and all at 5.37 Å", "energy_meV_per_magnetic_atom": 9.2}, {"order": "spins opposed in none of the Np–Np pairs at 3.81 Å, all at 3.83 Å and none at 5.37 Å", "energy_meV_per_magnetic_atom": 17.4}, {"order": "spins opposed in all of the Np–Np pairs at 3.81 Å, none at 3.83 Å and all at 5.37 Å", "energy_meV_per_magnetic_atom": 42}]}, "ground_state": {"method": "r²SCAN", "program": "dft", "energy_above_hull_meV_per_atom": 7}, "notes_on_the_results": {"notes": ["By their coarse meshes of k-points, the list's energies can be several meV off.", "The magnetic order is undecided, since the lowest states are too close to rank with confidence. One of them has opposed spins and no net moment, and the values are for another.", "This is the lowest state found from 14 collinear starts. The list's distances and energies, per Np, are from rougher runs with fewer k-points, on the structure relaxed from parallel spins. With the full k-points, and relaxed only where that promised a gain, the best other state lies 1.0 meV per Np higher. The list leaves out further states, from +18.4 up.", "It is a half-metal, with its gap in the minority spin. r²SCAN puts the filled 5f levels of neptunium too high and the empty ones too low, which can close a gap, and then makes its magnetic order and spin polarisation unreliable. Such salts are usually insulators, so the real crystal may well have a gap."]}}